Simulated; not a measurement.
{"formula": "KBaAu2H6", "space_group": "C2/c", "property": "orbital make-up of the electronic states", "method": {"name": "r²SCAN, with Löwdin's projections of the states", "program": "our DFT code", "known_error": "In our tests on 61 crystals, our DFT code and VASP agreed within 0.05 eV on a centre and 1 point on a share nine times in ten, but another choice of orbitals often changes a share by 10 to 60% of itself, and typically moves a centre by 0.1 eV, or by 0.3 for an early metal's d and 0.7 for a metal's p."}, "notes": ["Our DFT code projects the states on free atoms' orbitals, made orthogonal by Löwdin's method, and our own script averages over energy, so counts and shares are approximate.", "A shell's centre is the mean energy of the middle 80% of its filled states, over all its element's atoms, and its marks are the means around their 10% and 90% points. Its count includes its share of the bonds, so a formally empty shell has one too.", "Energies are from the Fermi level, and states are counted down to −12 eV, or −17 for K 3p and Ba 5p. A shell may have gaps between its marks, so its centre is a mean and needn't be a level. Weight in a distant band can pull a mark far out, and the centre too.", "Densities of states are of both spins, and are converged to about 5%, except beside narrow peaks and in dips. Those at the Fermi level are averaged over about 0.1 eV, so beside a steep edge they take in its tail.", "The empty d shell of K isn't projected on, though those of Ca, Sr and Ba are. So the other atoms' figures take in part of that weight, and can read up to about a fifth higher than they would beside one of those three.", "The empty d shell of Ba is projected on for the shares, and not for the counts.", "The d shell of Ba is wide enough to take in part of the neighbours' states, so its weight at the Fermi level can be too high.", "These states are calculated without spin–orbit coupling, which would split Au 5d and Ba 5p."], "caution": "Some of these results are doubtful; see the notes after them.", "values": {"filled_shells": {"K 3p": {"electrons_per_atom": 6.0, "centre_eV": -15.88, "lower_mark_eV": -16.0, "upper_mark_eV": -15.8}, "Ba 5p": {"electrons_per_atom": 6.0, "centre_eV": -14.7, "lower_mark_eV": -14.8, "upper_mark_eV": -14.2}, "Au 5d": {"electrons_per_atom": 9.7, "centre_eV": -5.32, "lower_mark_eV": -7.2, "upper_mark_eV": -4.2}, "H 1s": {"electrons_per_atom": 1.2, "centre_eV": -6.52, "lower_mark_eV": -9.4, "upper_mark_eV": -3.6}}, "states_at_the_fermi_level_per_eV_per_atom": 0.25, "mean_states_per_eV_per_atom_in_ranges_from_the_fermi_level": {"−1.5 to 0 eV": 0.066, "−0.3 to 0 eV": 0.22, "0 to 0.3 eV": 0.29, "0 to 1.5 eV": 0.23}, "shares_at_the_fermi_level_percent": {"Ba 5d": 43, "H 1s": 14, "Au 5d": 3, "the rest": 40}, "states_at_the_fermi_level_per_eV_per_atom_of_its_element": {"Ba 5d": 1.1, "Au 5d": 0.043, "H 1s": 0.058}}, "structure": {"cell": {"a": 8.691, "b": 11.548, "c": 6.405, "beta": 105.42}, "sites": [["K", "4e", 0, 0.0944, 0.25], ["Ba", "4e", 0, 0.6337, 0.25], ["Au", "8f", 0.1824, 0.3548, 0.3168], ["H", "8f", 0.0435, 0.1307, 0.7392], ["H", "8f", 0.1887, 0.2505, 0.144], ["H", "8f", 0.1978, 0.4613, 0.4951]], "relaxed_in": "r²SCAN", "starting_structure": "a calculated one from the Alexandria database"}, "ground_state": {"method": "r²SCAN", "program": "our DFT code", "energy_above_hull_meV_per_atom": 46, "magnetic_order": "none"}, "notes_on_the_results": {"notes": ["Within 1.5 eV of the Fermi level the density of states, per eV and atom and averaged over about 0.1 eV, is highest (0.34) at +0.30 eV. It stays above half of that from −0.28 to +1.23 eV. Unaveraged, it is under 0.002, as in a gap or a very light band, from about −2.47 to −0.57 eV.", "The rest of the states lies in shells that aren't named, such as most elements' outer s, or in no orbital, as between the atoms. At the Fermi level it is so large that the named shells are a poor description. Most metals' empty p shells aren't projected on, so their neighbours' counts and shares take in part of that weight."]}, "run_times": {"this_property": ["Our DFT code, r²SCAN single point with density of states, 2 runs (20 atoms, 6×6×6 k-mesh, 1,100-point k-mesh for the density of states): 77 s to 1.7 min each on 16 vCPUs (Intel Xeon).", "Of these, the runs added for the analysis of the shells (methods run: r²SCAN) used 27 vCPU-minutes.", "Of these, the runs added for the analysis of the Fermi level (methods run: r²SCAN) used 21 vCPU-minutes.", "A calculation may also rest on runs that weren't added for it."]}}